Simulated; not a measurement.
{"formula": "CsPdPS4", "space_group": "I4/mcm", "property": "refractive index and optical absorption", "method": {"name": "r²SCAN+rVV10 by independent particles, moved to HSE06's gap, without excitons, local fields, phonons or spin–orbit coupling", "program": "dft", "known_error": "In our tests on 54 crystals with direct gaps over 1.2 eV, it missed the refractive index measured below the gap by 3% on average, while Abbe numbers were about a quarter too high, and absorption near the edge was often only half the measured."}, "notes": ["The onsets share the error of HSE06's gap. In our tests on nine compounds of Pd, Pt or Ir without moments, none an oxide, fluoride or chloride, HSE06 missed the measured gap by 0.3 eV on average, either way.", "Coordinates of k are in the reciprocal axes of the conventional cell.", "The remaining notes are on the crystal's structure and ground state.", "The gap in r²SCAN+rVV10 is typically 20 to 30% too narrow, by our tests."], "values": {"refractive_index_at_long_wavelengths": 2.03, "electronic_permittivity": 4.13, "refractive_index_at_589_nm": 2.13, "refractive_index_at_589_nm_by_polarisation": {"across c": 1.95, "along c": 2.46}, "birefringence_at_long_wavelengths": 0.397, "birefringence_at_589_nm": 0.513, "abbe_number": 12, "onset_of_direct_absorption_at_1_per_μm_eV": 3.22, "onset_above_band_gap_eV": 0.52, "onset_of_direct_absorption_at_10_per_μm_eV": 3.38, "direct_absorption_at_589_nm_per_μm": 0, "efficiency_of_an_ideal_solar_cell_0.5_μm_thick_by_direct_absorption_percent": 2.9}, "structure": {"cell": {"a": 8.481, "c": 12.308}, "sites": [["Cs", "4a", 0, 0, 0.25], ["Pd", "4d", 0, 0.5, 0], ["P", "4b", 0, 0.5, 0.25], ["S", "16l", 0.1297, 0.6297, 0.1415]], "relaxed_in": "r²SCAN+rVV10", "starting_structure": "a calculated one, made by putting other elements into a structure from the Materials Project or the Crystallography Open Database and relaxing it with the learned potential PET-OMat"}, "ground_state": {"method": "r²SCAN+rVV10", "program": "dft", "energy_above_hull_meV_per_atom": 5, "magnetic_order": "none"}, "notes_on_the_results": {"notes": ["Every transition is moved up by 1.00 eV, which makes the least direct gap 2.79 eV, as in HSE06. The band gap in HSE06 is 2.70 eV, and without phonons nothing is absorbed between the two.", "The transition across r²SCAN+rVV10's least direct gap, at the zone-boundary point k = (0.5, 0.5, 0), is forbidden or nearly so: its Kane energy 2|p|²/m is under 0.01 eV. The first transition at that point whose mean Kane energy is 1 eV or more lies 1.02 eV higher.", "Direct absorption that is under 1 per μm, but can still matter in a thick piece, begins at the least direct gap of 2.79 eV.", "Some polarisation reaches 1 per μm at 3.20 eV, and at 3.29 eV all of them do, a spread of 0.09 eV. By axis, it is first reached at 3.29 eV across c and 3.20 eV along c.", "Up to 10 eV, the mean ε₂, smoothed by 0.1 eV, has 6 peaks, of which the lowest in energy and the most prominent are 2.1 at 3.5 eV, 4.5 at 4.5 eV, 4.9 at 7.8 eV and 5.2 at 9.4 eV.", "Sunlight (AM1.5G) offers 4.0 mA/cm² above the band gap of 2.70 eV, of which a film 500 nm thick on a mirror, with no reflection at its front, absorbs 1.4 by direct transitions. With only the radiative loss of a perfect absorber with that gap, a film's efficiency would be 2.9%."]}, "run_times": {"this_property": ["HSE06 single point with band energies (14 atoms, 3×3×3 k-mesh, bands at 5 k-points): 25 s on 16 vCPUs (Intel Xeon).", "r²SCAN+rVV10 single point with independent-particle optics (14 atoms, 75 k-points, 143 bands, k·p interpolation between the k-points): 2.3 min on 4 vCPUs (Intel Xeon).", "r²SCAN+rVV10 single point with independent-particle optics (14 atoms, 75 k-points, 1 k-point for the optics, 38 empty bands): 59 s on 4 vCPUs (Intel Xeon).", "Together these used 20 vCPU-minutes."]}}